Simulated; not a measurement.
{"formula": "Ti2IrZn2", "space_group": "Cmmm", "property": "relaxed structure and formation energy", "method": {"name": "r²SCAN", "program": "dft", "known_error": "On alloys and other crystals with few anions or none in our tests, it missed measured formation enthalpies by 0.05 eV per atom and volumes by 1.5% on average. Its competing phases and elements may have used any of our builds. Put on one zero, their energies agreed within 0.13 meV per atom in nine of ten, but about one magnetic run in fifty ended in another state."}, "notes": ["A learned potential took the relaxation's first steps, and DFT finished it. No distortion of lower symmetry was looked for, except any that an order of spins or orbitals brings, so the crystal may be unstable against one.", "The values with spin–orbit coupling rest on a further run, with no atom moved and the spins started along c. All the others leave it out.", "The hull is built from a list of measured and predicted phases of these elements, in the same method. Most of those were relaxed by a learned potential and then loosely by DFT, which in a few left the potential's cell as it was.", "In our tests the cohesive energies of 22 transition metals missed by 0.4 eV per atom on average, and a compound carries its elements' errors in proportion.", "The states at the Fermi level are averaged over about 0.1 eV.", "The formation energy is relative to ω-Ti (lower in r²SCAN than its usual form), fcc Ir and hcp Zn.", "Our list of phases has no other structure of this formula, so none was compared.", "r²SCAN can give a metal moments that are too large, or that the real one lacks, and can choose the wrong order."], "structure": {"cell": {"a": 4.026, "b": 12.959, "c": 2.853}, "sites": [["Ti", "4i", 0, 0.1003, 0], ["Ir", "2c", 0.5, 0, 0.5], ["Zn", "4j", 0, 0.3, 0.5]], "relaxed_in": "r²SCAN", "before_relaxation": {"source": "a calculated one from the Alexandria database", "space_group": "Cmmm", "cell": {"a": 4.044, "b": 13.117, "c": 2.866}, "sites": [["Ti", "4i", 0, 0.1001, 0], ["Ir", "2c", 0.5, 0, 0.5], ["Zn", "4j", 0, 0.3005, 0.5]]}}, "values": {"formation_energy_eV_per_atom": -0.477, "energy_above_hull_meV_per_atom": 80, "cohesive_energy_eV_per_atom": 4.36, "band_gap_eV": 0.0, "states_at_fermi_level_per_eV_per_atom": 0.56, "unenhanced_sommerfeld_coefficient_mJ_per_K2_per_mol_of_atoms": 1.31, "density_g_per_cm3": 9.34, "volume_Å3_per_atom": 14.89, "magnetic_order": "antiferromagnetic", "kind_of_order_is_decided_in_this_method": true, "net_moment_μB_per_formula_unit": 0.0, "formation_energy_with_spin_orbit_eV_per_atom": -0.477, "band_gap_with_spin_orbit_eV": 0.0, "states_at_fermi_level_with_spin_orbit_per_eV_per_atom": 0.57, "dimensions_of_bonding": 3, "is_polar": false, "nearest_neighbours_Å": {"Zn–Zn": 2.39, "Ir–Zn": 2.59, "Ti–Ti": 2.6}, "neighbours": {"Ti": "3 Ti (1 at 2.60 and 2 at 2.85 Å), 6 Zn (4 at 2.79 and 2 at 2.95 Å) and 4 Ir at 2.79 Å", "Ir": "2 Zn at 2.59 Å, 8 Ti at 2.79 Å and 2 Ir at 2.85 Å [cuboctahedron]", "Zn": "4 Zn (2 at 2.39 and 2 at 2.85 Å), 1 Ir at 2.59 Å and 6 Ti (4 at 2.79 and 2 at 2.95 Å)"}, "lowest_mixture_of_other_formulas": [{"formula": "TiZn2", "space_group": "P6_3/mmc", "share_of_atoms": 0.6, "formation_energy_eV_per_atom": -0.29, "structure_is_from": "the Materials Project"}, {"formula": "TiIr", "space_group": "Cmmm", "share_of_atoms": 0.4, "formation_energy_eV_per_atom": -0.957, "structure_is_from": "OQMD"}], "energy_above_that_mixture_meV_per_atom": 80}, "run_times": {"relaxation_and_ground_state": ["The learned potential PET-MAD, first guess at the structure, which DFT may not use (5 atoms): 12 s on 4 vCPUs (AMD EPYC).", "r²SCAN single point, 12 runs: from 11 s (5 atoms, 120 k-points, spin-polarised) to 69 s (10 atoms, 320 k-points, spin-polarised, light settings) on 4 vCPUs (Intel Xeon), summing to 5.9 min.", "r²SCAN single point, 5 runs (10 atoms, spin-polarised): from 7 s (378 k-points, light settings) to 17 s (576 k-points) on 16 vCPUs (AMD EPYC), summing to 53 s.", "r²SCAN relaxation, 4 runs (spin-polarised): from 9 s (5 atoms, 576 k-points, 6 steps) to 65 s (10 atoms, 270 k-points, 6 steps) on 16 vCPUs, summing to 2.1 min.", "r²SCAN single point (10 atoms, 378 k-points, spin-polarised, light settings): 29 s on 16 vCPUs (AMD EPYC).", "r²SCAN single point, 2 runs (10 atoms, 320 k-points, spin-polarised, light settings): 1.7 to 1.9 min each on 4 vCPUs (Intel Xeon).", "r²SCAN single point with band energies (10 atoms, 576 k-points, bands at 282 k-points, spin-polarised): 22 s on 16 vCPUs (AMD EPYC).", "r²SCAN single point with density of states (10 atoms, 144 k-points, 1,152-point k-mesh for the density of states, spin-polarised): 13 s on 16 vCPUs (AMD EPYC).", "r²SCAN+SOC single point with density of states (10 atoms, 144 k-points, 1,152-point k-mesh for the density of states): 47 s on 16 vCPUs (Intel Xeon).", "Together these used 1.9 vCPU-hours."]}}